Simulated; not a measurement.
{"formula": "Na3CeU2Se6", "space_group": "C2/m", "property": "band gap", "method": {"name": "HSE06, without phonons or spin–orbit coupling", "program": "dft", "known_error": "We have no test on such magnets, and in our tests on four magnetic dioxides of actinides HSE06 missed the measured gap by 0.3 eV on average."}, "notes": ["The least direct gap is taken within one spin.", "HSE06 with spin–orbit coupling isn't set up here for magnets.", "Spin–orbit coupling, which is left out, splits a partly filled f shell, and may change this gap markedly.", "Coordinates of k are in the reciprocal axes of the conventional cell.", "The remaining notes are on the crystal's structure and ground state.", "r²SCAN leaves the 4f electron of trivalent Ce at the Fermi level, which can make an insulator a metal. A partly filled 4f shell has several states in r²SCAN, and a calculation can end in one that is up to 0.1 eV per atom above the lowest.", "A partly filled 5f shell has several states in r²SCAN, and a calculation can end in one that is up to 0.1 eV per atom above the lowest, with another gap and another ranking of the magnetic orders.", "The ground state's moments on uranium are the spins alone, without the orbital moments that spin–orbit coupling brings. The real moments on uranium, and their order, may be quite different, or they may vanish.", "r²SCAN puts the filled 5f levels of uranium too high and the empty ones too low, so the real gap may be much wider than r²SCAN's.", "The ground state's two gaps alone don't show whether spin–orbit coupling has inverted the bands.", "r²SCAN+rVV10 can choose the wrong magnetic order, or give one to a crystal that really has none."], "caution": "The crystal's structure or ground state is in some doubt; see the notes after the results.", "values": {"band_gap_eV": 0.85, "gap_type": "indirect", "valence_top_at": "Γ", "conduction_bottom_at": "zone-boundary point k = (0.5, 0.5, −0.5)", "least_direct_gap_eV": 0.9, "least_direct_gap_at": "zone-boundary point k = (0.5, 0.5, −0.5)", "band_gap_with_spin_orbit_eV": null}, "structure": {"cell": {"a": 7.368, "b": 12.763, "c": 7.298, "beta": 109.67}, "sites": [["Na", "2a", 0, 0, 0], ["Na", "4g", 0, 0.334, 0], ["Ce", "2d", 0, 0.5, 0.5], ["U", "4h", 0, 0.167, 0.5], ["Se", "4i", 0.2434, 0, 0.7404], ["Se", "8j", 0.2484, 0.3317, 0.7403]], "relaxed_in": "r²SCAN+rVV10", "starting_structure": "a calculated one from the Alexandria database"}, "ground_state": {"method": "r²SCAN+rVV10", "program": "dft", "energy_above_hull_meV_per_atom": 0, "band_gap_eV": 0.21, "band_gap_with_spin_orbit_eV": 0.09, "magnetic_order": "ferromagnetic", "kind_of_order_is_decided_in_this_method": false}, "notes_on_the_results": {"notes": ["Both edges belong to the majority spin.", "The remaining notes are on the crystal's structure and ground state.", "The magnetic order is undecided, since an order that lay near or below parallel spins in rougher runs has no final run on this structure."]}, "run_times": {"this_property": ["HSE06 single point with band energies, with its SCF unconverged, 2 runs (12 atoms, 3×3×3 k-mesh, bands at 9 k-points, spin-polarised): 2.0 to 4.0 min each on 16 vCPUs (Intel Xeon).", "PBEsol+U single point, 2 runs (12 atoms, 8 k-points, spin-polarised): 31 s to 4.6 min each on 4 vCPUs (Intel Xeon).", "PBEsol+U search for the lowest filling of the orbitals (12 atoms, 8 k-points, spin-polarised, light settings): 4.0 min on 4 vCPUs (Intel Xeon).", "HSE06 single point with band energies, 2 runs (12 atoms, 3×3×3 k-mesh, spin-polarised): 12 min (bands at 8 k-points) and 19 min (bands at 9 k-points) on 16 vCPUs (Intel Xeon).", "Together these used 10 vCPU-hours."]}}